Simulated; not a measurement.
{"property": "hyperfine couplings of a paramagnetic defect, as ESR and ENDOR would see them", "host": "rock-salt MgO", "formula": "MgO", "defect": "a vacancy of Mg", "symbol": "v_Mg", "charge": -1, "spin_S": "1/2", "method": "Every coupling is calculated by DFT, and not measured, in the plane-wave PAW program VASP 6.6.1 (a patched build), with the tensors as in Szász, Hornos, Marsman and Gali (Phys. Rev. B 88, 075202). Each is under its method's name: the screened hybrid HSE06; DD-PBE0, an unscreened hybrid with a share of 1/ε∞ = 0.333 of exact exchange (with ε∞ from r²SCAN in our DFT code); the meta-GGA r²SCAN; or the GGA PBEsol. With less exact exchange a trapped carrier tends to spread further. The cell has 160 sites, on r²SCAN's lattice from our DFT code, with the Γ point alone, a cutoff of 405 eV and the PAW files Mg_pv and O. The starting structure and the spin came from an earlier search over sites, shapes and spins, in r²SCAN and HSE06 in our DFT code. HSE06 relaxed it at that spin, aiming at forces under 0.05 eV/Å. Each method was then made self-consistent at that one structure and spin, from HSE06's orbitals. The contact term includes VASP's perturbative term for the core's polarisation at O, which VASP finds with a GGA's potential in every method. It leaves out the frozen core's polarisation at Mg. The calculation is scalar-relativistic, with no spin–orbit coupling, and so has no g shift and no orbital term. It has no vibrations either. Nuclear spins, moments and abundances are from EasySpin's table, after Stone (IAEA INDC(NDS)-0658 and 0650).", "lab_check": "For nuclei other than transition-metal guests' own, the method passed its check against 73 measured couplings of 45 centres: HSE06's median error in a coupling's size was 7%, with 65 within 30%. DD-PBE0's was 7%, r²SCAN's 10% and PBEsol's 19%. HSE06's median error in 16 measured quadrupole couplings' sizes was 8%, and 58 of 71 centres had the point group of their source's model. Signs weren't checked, and many of the measured values were read from abstracts or from others' tables. Another 8 measured centres have no finished calculation.", "known_error": "In tests in HSE06 on a few centres, the largest coupling of the atom with the most spin changed by up to 7% in a cell twice as large (5 centres, in SiC, AlN, Si₃N₄ and HfO₂), by up to 3% with a higher cutoff and finer grids (9 centres), and by under 1% when relaxed further (10). In the first two of those tests, weaker couplings changed by up to 11% and 6%. All of those were at the Γ point. For five more centres in smaller cells of InGaZnO₄, In₂O₃ and ZnO, three of them at a mean-value point, the higher cutoff and finer grids changed none by over 4%. In narrower gaps the spin reaches further, and the errors are larger: for Se⁺ in Si, in PBEsol, 512 sites on a mesh changed the nearest Si's coupling by about 20%, and a weaker one by over a factor of two. Each PAW file was tested on a few small radicals or free ions, against all-electron X2C in PySCF in the same functional, with the coupling's operator by our own code. Each isotope below has VASP's error in a for the worst test with s-like spin, and for the worst with pure p or d spin, whose a comes from polarisation alone, where there was such a test. Those errors are percentages of the all-electron HSE06 value, and a positive one lies on the side away from zero. With p or d spin, much of r²SCAN's and PBEsol's difference from HSE06 in a is this error in the core's treatment, so b and the atoms' spins compare the functionals more fairly. The field gradients weren't tested in that way. Quadrupole couplings of B, Zn, Ga, Ge and In may be somewhat off. Searching 61 defects again, with three times the random moves, found a lower state at 7 of their 183 stable charges (4%).", "definitions": "Couplings are for H = S·A·I, with the state's whole spin S, and include the sign of the isotope's magnetic moment. The isotropic part a is the contact term. The axial part b is half of the dipolar principal value of largest size, so an axial tensor has a + 2b along its axis and a − b across it. At g = 2, 28.0 MHz splits a line by 1 mT. Vzz is the electric field gradient's principal value of largest size, and η is |Vxx − Vyy|/|Vzz|. In the methods other than HSE06, b and Vzz are from the principal values whose axes lie nearest to HSE06's. An atom's spin is the net spin, in electrons, of all the space that is nearer to it than to any other atom, so a vacancy's is shared among its neighbours. The parts by angular momentum are those within its PAW sphere, which misses much of a diffuse orbital and can take in some of a neighbour's. Places are in Å from the defect's middle. They and the axes are in the Cartesian frame of the primitive cell below. A small v is a vacancy.", "notes": ["DD-PBE0 gathers the spin more tightly, and has a force of 0.2 eV/Å at this structure. In a host that screens so weakly HSE06 can still spread a hole too far."], "structure_in_HSE06": {"in_words": "A 6-fold site of Mg is empty.", "atoms_as_element_x_y_z_spin": ["O 0.00 2.11 0.00 0.77", "O 2.24 0.02 0.00 0.03", "O 0.00 0.02 -2.24 0.03", "O 0.00 0.02 2.24 0.03", "O 0.00 -2.24 0.00 0.00", "O -2.24 0.02 0.00 0.03", "Mg 0.00 -2.04 2.03 0.00", "Mg 2.03 -2.04 0.00 0.00", "Mg 0.00 -2.04 -2.03 0.00", "Mg -2.03 -2.04 0.00 0.00", "Mg -2.04 0.00 -2.04 0.00", "Mg 2.04 0.00 -2.04 0.00", "Mg 2.04 0.00 2.04 0.00", "Mg -2.04 0.00 2.04 0.00"]}, "spin_on_all_atoms_by_element": {"HSE06": {"Mg": -0.02, "O": 1.02}, "DD-PBE0": {"Mg": -0.01, "O": 1.01}, "r²SCAN": {"Mg": -0.02, "O": 1.02}, "PBEsol": {"Mg": -0.01, "O": 1.01}}, "isotopes": {"¹⁷O": {"I": "5/2", "γ/2π_MHz/T": -5.774, "Q_barn": -0.0256, "natural_abundance_percent": 0.038, "tests_on_radicals": {"with s-like spin": {"all_electron_a_in_HSE06_MHz": -275, "VASP's_error_percent": {"HSE06": 3, "r²SCAN": 15, "PBEsol": 6}}, "with pure p spin": {"all_electron_a_in_HSE06_MHz": -58.8, "VASP's_error_percent": {"HSE06": 5, "r²SCAN": 69, "PBEsol": 19}}, "VASP's_error_in_b_in_HSE06_percent": 2}}, "²⁵Mg": {"I": "5/2", "γ/2π_MHz/T": -2.608, "Q_barn": 0.199, "natural_abundance_percent": 10.0, "tests_on_radicals": {"with s-like spin": {"all_electron_a_in_HSE06_MHz": -177, "VASP's_error_percent": {"HSE06": 0, "r²SCAN": -6, "PBEsol": 0}}, "VASP's_error_in_b_in_HSE06_percent": 1}}}, "about_the_shells": "No symmetry was imposed on the runs. The approximate point group has those of the crystal's operations that keep the nearby atoms within 0.07 Å (0.2 Å in a flexible network, if its bonds match), and the main spins and their couplings within 15%, in HSE06 or on a mesh if one was run. Spins and tensors are averaged over it, since the supercell and its k-point often have less symmetry than the defect. Where they split like nuclei by more than that, the group found is too low. A shell is the nuclei of one element that lie about as far from the defect's middle and whose principal values match within about 5% of the largest, by symmetry or by chance. Its values are their mean, and its place, neighbours and axis are those of one of them. Only the defect's own atoms, those with the most spin and the most strongly coupled are given, and none that lies nearly as close to the defect's image in the next cell. The values are for one frozen structure, whose spin can be gathered on fewer atoms than ESR finds. A real centre that hops or tunnels between like distortions shows their average, and one on another of the host's sites may differ.", "approximate_point_group": "C4v", "shells": [{"nucleus": "¹⁷O", "count": 1, "role": "the one with the most spin in HSE06", "place_Å": "0.00 2.11 0.00", "neighbours": "5 Mg at 2.14 to 2.22 Å", "spin_on_each_atom": {"HSE06": 0.766, "DD-PBE0": 0.84, "r²SCAN": 0.578, "PBEsol": 0.451}, "spin_in_its_sphere_in_HSE06": {"s": 0.012, "p": 0.613}, "isotropic_a_MHz": {"HSE06": -47.4, "DD-PBE0": -53.5, "r²SCAN": -74.0, "PBEsol": -22.7}, "core's_part_of_a_in_HSE06_MHz": 95.7, "axial_b_MHz": {"HSE06": -114, "DD-PBE0": -124, "r²SCAN": -86.9, "PBEsol": -66.0}, "principal_values_in_HSE06_MHz": [-275, 66.5, 66.5], "axis_of_b_in_HSE06": "0.00 1.00 0.00", "quadrupole_coupling_eQVzz/h_MHz": {"HSE06": -14.3, "DD-PBE0": -15.7, "r²SCAN": -10.5, "PBEsol": -7.61}, "η_in_HSE06": 0.0}, {"nucleus": "¹⁷O", "count": 4, "place_Å": "2.24 0.02 0.00", "from_the_nearest_atom_with_the_most_spin_Å": 3.06, "neighbours": "5 Mg at 1.99 to 2.06 Å", "spin_on_each_atom": {"HSE06": 0.029, "DD-PBE0": 0.02, "r²SCAN": 0.048, "PBEsol": 0.053}, "spin_in_its_sphere_in_HSE06": {"s": 0.001, "p": 0.026}, "isotropic_a_MHz": {"HSE06": -2.94, "DD-PBE0": -2.96, "r²SCAN": -5.34, "PBEsol": -1.89}, "core's_part_of_a_in_HSE06_MHz": 4.2, "axial_b_MHz": {"HSE06": -5.2, "DD-PBE0": -3.77, "r²SCAN": -7.87, "PBEsol": -8.06}, "principal_values_in_HSE06_MHz": [-13.3, 2.26, 2.25], "axis_of_b_in_HSE06": "0.83 -0.55 0.00", "quadrupole_coupling_eQVzz/h_MHz": {"HSE06": 1.16, "DD-PBE0": 1.21, "r²SCAN": 0.96, "PBEsol": 0.96}, "η_in_HSE06": 0.42}, {"nucleus": "¹⁷O", "count": 4, "place_Å": "0.00 4.18 2.07", "from_the_nearest_atom_with_the_most_spin_Å": 2.93, "neighbours": "6 Mg at 2.08 to 2.15 Å", "spin_on_each_atom": {"HSE06": 0.027, "DD-PBE0": 0.022, "r²SCAN": 0.032, "PBEsol": 0.034}, "spin_in_its_sphere_in_HSE06": {"s": 0.001, "p": 0.024}, "isotropic_a_MHz": {"HSE06": -2.09, "DD-PBE0": -2.53, "r²SCAN": -3.55, "PBEsol": -1.09}, "core's_part_of_a_in_HSE06_MHz": 3.91, "axial_b_MHz": {"HSE06": -4.89, "DD-PBE0": -4.17, "r²SCAN": -5.49, "PBEsol": -5.56}, "principal_values_in_HSE06_MHz": [-11.9, 2.81, 2.78], "axis_of_b_in_HSE06": "0.00 0.73 0.68", "quadrupole_coupling_eQVzz/h_MHz": {"HSE06": -0.69, "DD-PBE0": -0.64, "r²SCAN": -0.65, "PBEsol": -0.64}, "η_in_HSE06": 0.61}, {"nucleus": "²⁵Mg", "count": 1, "place_Å": "0.00 4.32 0.00", "from_the_nearest_atom_with_the_most_spin_Å": 2.22, "neighbours": "6 O at 2.01 to 2.22 Å", "spin_on_each_atom": {"HSE06": 0.008, "DD-PBE0": 0.011, "r²SCAN": 0.006, "PBEsol": 0.006}, "spin_in_its_sphere_in_HSE06": {"s": -0.002, "p": 0.001, "d": 0.003}, "isotropic_a_MHz": {"HSE06": 5.49, "DD-PBE0": 5.01, "r²SCAN": 4.09, "PBEsol": 2.52}, "axial_b_MHz": {"HSE06": -0.85, "DD-PBE0": -0.98, "r²SCAN": -0.64, "PBEsol": -0.51}, "principal_values_in_HSE06_MHz": [6.34, 6.34, 3.79], "axis_of_b_in_HSE06": "0.00 1.00 0.00", "quadrupole_coupling_eQVzz/h_MHz": {"HSE06": 5.81, "DD-PBE0": 6.74, "r²SCAN": 3.83, "PBEsol": 2.33}, "η_in_HSE06": 0.0}, {"nucleus": "²⁵Mg", "count": 4, "place_Å": "0.00 2.04 2.14", "from_the_nearest_atom_with_the_most_spin_Å": 2.15, "neighbours": "6 O at 2.02 to 2.15 Å", "spin_on_each_atom": {"HSE06": -0.005, "DD-PBE0": -0.005, "r²SCAN": -0.005, "PBEsol": -0.004}, "spin_in_its_sphere_in_HSE06": {"s": -0.001, "p": -0.001, "d": -0.001}, "isotropic_a_MHz": {"HSE06": 2.15, "DD-PBE0": 2.06, "r²SCAN": 1.96, "PBEsol": 1.79}, "axial_b_MHz": {"HSE06": -0.23, "DD-PBE0": -0.25, "r²SCAN": -0.13, "PBEsol": -0.11}, "principal_values_in_HSE06_MHz": [2.39, 2.35, 1.69], "axis_of_b_in_HSE06": "0.00 -0.05 1.00", "quadrupole_coupling_eQVzz/h_MHz": {"HSE06": 3.82, "DD-PBE0": 4.33, "r²SCAN": 2.51, "PBEsol": 1.53}, "η_in_HSE06": 0.84}], "agreement_between_methods": {"about": "Each is against HSE06. The overlap is 1 − Σ|s − s′|/Σ(|s| + |s′|) over all atoms, and is 1 where their spins are the same. The counts and the mean are over the shells above that have a principal value of 5 MHz or more in HSE06, and the mean is of the changes' sizes, in the principal value whose axis lies nearest to that of HSE06's largest.", "DD-PBE0": {"overlap_of_the_atoms'_spins": 0.93, "shells_with_the_same_sign_of_a": "4 of 4", "same_strongest_shell": true, "mean_change_in_the_largest_principal_value_percent": 11}, "r²SCAN": {"overlap_of_the_atoms'_spins": 0.82, "shells_with_the_same_sign_of_a": "4 of 4", "same_strongest_shell": true, "mean_change_in_the_largest_principal_value_percent": 29}, "PBEsol": {"overlap_of_the_atoms'_spins": 0.7, "shells_with_the_same_sign_of_a": "4 of 4", "same_strongest_shell": true, "mean_change_in_the_largest_principal_value_percent": 33}}, "host_crystal": {"space_group": "Fm-3m", "primitive_cell_Å": ["2.1019 -2.1019 0.0000", "-2.1019 0.0000 -2.1019", "2.1019 2.1019 0.0000"], "supercell_matrix": [[1, 4, 5], [-1, -2, 3], [3, -2, -1]], "nearest_image_Å": 12.6}, "run_times": ["a rough start in PBEsol or PBEsol+U, an HSE06 relaxation, and the couplings in HSE06 and then in the three other methods, in VASP (159 atoms): 4,282 s on 16 vCPUs (AMD EPYC)."]}